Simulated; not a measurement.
{"formula": "AuSn2SeS3", "space_group": "R-3m", "property": "refractive index and optical absorption", "method": {"name": "r²SCAN+rVV10 by independent particles, moved to HSE06's gap, without excitons, local fields, phonons or spin–orbit coupling", "program": "dft", "known_error": "In our tests on 54 crystals with direct gaps over 1.2 eV, it missed the refractive index measured below the gap by 3% on average, while Abbe numbers were about a quarter too high, and absorption near the edge was often only half the measured."}, "notes": ["If p, d or f levels of Au form a band edge, spin–orbit coupling mixes them, which can shrink the spread between polarisations."], "caution": "Some of these results are doubtful; see the notes after them.", "values": {"refractive_index_at_long_wavelengths": 3.03, "electronic_permittivity": 9.17, "refractive_index_at_589_nm": 3.64, "refractive_index_at_589_nm_by_polarisation": {"across c": 3.9, "along c": 3.07}, "birefringence_at_long_wavelengths": 0.33, "birefringence_at_589_nm": 0.832, "abbe_number": null, "onset_of_direct_absorption_at_1_per_μm_eV": 1.32, "onset_above_band_gap_eV": 0.84, "onset_of_direct_absorption_at_10_per_μm_eV": 1.99, "direct_absorption_at_589_nm_per_μm": 15, "efficiency_of_an_ideal_solar_cell_0.5_μm_thick_by_direct_absorption_percent": 6.7}, "structure": {"cell": {"a": 7.669, "c": 20.744}, "sites": [["Au", "6c", 0, 0, 0.4275], ["Sn", "3a", 0, 0, 0], ["Sn", "9d", 0.5, 0, 0.5], ["Se", "6c", 0, 0, 0.2448], ["S", "18h", 0.1551, 0.8449, 0.0966]], "relaxed_in": "r²SCAN+rVV10", "starting_structure": "a calculated one from the Alexandria database"}, "ground_state": {"method": "r²SCAN+rVV10", "program": "dft", "energy_above_hull_meV_per_atom": 98, "magnetic_order": "none"}, "notes_on_the_results": {"notes": ["Every transition is moved up by 0.51 eV, which makes the least direct gap 1.28 eV, as in HSE06. The band gap in HSE06 is 0.49 eV, and without phonons nothing is absorbed between the two.", "The transition across r²SCAN+rVV10's least direct gap, at Γ, is allowed: its Kane energy 2|p|²/m is 2.08 eV, as a mean over polarisations (3.1 across c and 0.00 along c). That is summed over the 2 transitions within about 0.03 eV of the lowest.", "Some polarisation reaches 1 per μm at 1.30 eV, and at 1.68 eV all of them do, a spread of 0.38 eV. By axis, it is first reached at 1.30 eV across c and 1.68 eV along c.", "Up to 8 eV, the mean ε₂, smoothed, has peaks of 6.1 at 2.2 eV and 12 at 4.7 eV.", "Light of 589 nm lies above the direct gap, so the index there is the real part of a complex one, which we haven't tested and which can change fast with the wavelength. The mean index doesn't rise from 656 nm to 486, where it is 3.51 and 3.01, so it has no Abbe number.", "Sunlight (AM1.5G) offers 66.8 mA/cm² above the band gap of 0.49 eV, of which a film 500 nm thick on a mirror, with no reflection at its front, absorbs 33.8 by direct transitions. With only the radiative loss of a perfect absorber with that gap, a film's efficiency would be 6.7%. With so indirect a gap a real film also absorbs with a phonon's help, as silicon does, and could be far more efficient.", "Spin–orbit coupling, which is left out, narrows the least direct gap by 0.09 eV, and may move the onsets by as much.", "The onsets share the error of HSE06's gap. In our tests on 27 semiconductors to which it gave under 1 eV, HSE06 missed the measured gap by 0.2 eV on average.", "The remaining notes are on the crystal's structure and ground state.", "In r²SCAN+rVV10, a gap as narrow as this crystal's is often half the real one, or less."]}, "run_times": {"this_property": ["HSE06 single point with band energies (14 atoms, 50 k-points, bands at 4 k-points): 48 s on 16 vCPUs (AMD EPYC).", "r²SCAN+rVV10 single point with independent-particle optics, 2 runs (14 atoms, 6×6×6 k-mesh): 20 s (1 k-point for the optics, 22 empty bands) and 4.3 min (65 empty bands) on 16 vCPUs (AMD EPYC).", "Together these used 87 vCPU-minutes."]}}